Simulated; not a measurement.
{"material": "amorphous Ga₃₄In₃₄Sn₃₂ oxide", "family": "amorphous oxide semiconductors", "design": {"base": "Sn", "second": "Ga", "second_percent": 34, "third": "In", "third_percent": 34, "fourth": null, "fourth_percent": 0}, "nominal_atomic_percent": {"Ga": 12.78, "In": 12.78, "O": 62.41, "Sn": 12.03}, "method": "One cell of this glass, which learned potentials quenched from the melt and DFT then relaxed. One cell's values scatter about the glass's. Springs kept the hot anions from pairing. So fast a quench leaves more disorder than a real glass has, and the composition may really crystallise or unmix. VASP then calculated the cells in r²SCAN+rVV10 at one k-point, without spin. A cell counts as relaxed if no force is over 0.15 eV/Å. A learned potential proposes how the ions follow a strain or a field, and directions in which it slides are pinned. That can leave one cell's modulus a fifth too high. The moduli are Voigt's averages, an upper bound. Neighbours are counted within 1.32 times the cation's usual distance to its three nearest anions, and their means are over the cations. The mean bond length averages each kind of bond's median. The formation energy is from the elements' crystals and molecules, whose runs had their own cutoff and k-meshes, with no correction. The electrons' responses are plain r²SCAN's. ε∞ is from our DFT code, by perturbation theory on a 3×3×3 mesh, with the cells as VASP had relaxed them. The ions' part of κ is VASP's, with Born charges from a finite field at one k-point. The spectrum is VASP's, of independent electrons on a 3×3×3 mesh, with the empty bands raised by HSE06's shift. Tauc's line is fitted where α is 30,000 to 200,000 per cm, and no gap is given where it ends well below the cells' lowest transitions. The index is at 633 nm, from our DFT code's ε∞, with that spectrum's dispersion.", "check_against_measurements": {"summary": "Against measurements on dense films and bulk glasses of oxides and oxynitrides, this method's mean error, and its root-mean-square error in a change, were: density 1% low and 5% (45 cases); Young's modulus 18% low and 21% (29 cases); index 1% high and 3% (34 cases); dielectric constant κ 3% low and 37% (76 cases); Tauc gap 13% low and 23% (31 cases, and 1 with no value). Over amorphous materials of all sorts, they were 1% high and 2% for 50 bond lengths, and 1% high and 13% for 53 coordination numbers. No formation energy or thermal conductivity was compared. Those cases had ε∞ from VASP's finite field at one k-point, so the index and κ with our DFT code's ε∞ haven't been compared with measurements.", "properties": {"density": {"bar": "met", "least_change_taken_as_resolved": "12%"}, "Young's modulus": {"bar": "missed, with an error in a change of 21% (23% among films), against a bar of 11% and 64% for predicting no change", "least_change_taken_as_resolved": "26%"}, "refractive index": {"bar": "missed, with an error in a change of 4.1% among films, against a bar of 3.5% and 19% for predicting no change", "least_change_taken_as_resolved": "7%"}, "dielectric constant κ": {"bar": "missed, with an error in a change of 37% (45% among films), against a bar of 15% and 90% for predicting no change", "least_change_taken_as_resolved": "57%"}, "mean bond length": {"bar": "missed, with an error in a change of 2.7% among films, against a bar of 2% and 22% for predicting no change", "least_change_taken_as_resolved": "4%"}, "mean coordination number": {"bar": "missed, with an error in a change of 13% (15% among films), against a bar of 10% and 69% for predicting no change", "least_change_taken_as_resolved": "17%"}}}, "atoms_in_the_cell": {"Ga": 13, "In": 13, "O": 63, "Sn": 12}, "density_g_per_cm3": 6.463, "youngs_modulus_gpa": 120.241, "mean_coordination": 5.447, "mean_bond_length_angstrom": 2.054, "formation_energy_ev_per_atom": -1.841, "static_dielectric_constant": 15.238, "refractive_index": 2.12, "bulk_modulus_gpa": 108.335, "shear_modulus_gpa": 45.718, "electronic_dielectric_constant": 4.275, "hse06_gap_between_levels_at_gamma_ev": 2.518, "failures": [], "structure_from_the_learned_potential": {"cubic_cell_side_angstrom": 10.768, "positions_angstrom": {"Ga": [[9.877, 0.533, 9.018], [1.802, 1.788, 6.849], [0.998, 4.194, 2.483], [9.595, 2.393, 2.872], [8.849, 6.751, 6.091], [7.512, 3.806, 5.488], [0.9, 1.043, 0.792], [10.519, 3.427, 10.75], [1.08, 9.823, 3.297], [2.488, 1.783, 3.681], [8.905, 6.093, 10.714], [6.593, 9.261, 6.245], [9.426, 1.231, 5.896]], "In": [[3.173, 4.84, 7.484], [4.711, 3.819, 3.852], [5.491, 9.948, 9.438], [8.025, 0.468, 0.81], [6.707, 0.823, 3.835], [8.779, 3.722, 8.225], [3.454, 4.672, 1.005], [0.105, 4.271, 5.429], [4.25, 0.521, 1.44], [0.482, 6.411, 8.38], [8.3, 5.75, 3.018], [2.301, 6.597, 4.592], [4.95, 1.822, 6.429]], "O": [[7.696, 5.201, 1.071], [7.541, 10.198, 2.492], [2.341, 10.759, 4.474], [2.221, 8.408, 5.629], [3.247, 0.438, 10.308], [6.138, 2.654, 4.946], [5.363, 0.04, 5.359], [7.586, 6.63, 9.317], [2.802, 3.63, 2.806], [1.91, 0.029, 7.38], [4.497, 2.864, 0.29], [3.822, 8.789, 8.862], [9.905, 0.023, 7.253], [7.241, 4.751, 7.101], [10.012, 3.858, 1.75], [5.324, 4.605, 2.081], [1.976, 8.361, 0.055], [0.611, 0.101, 9.986], [0.797, 5.414, 3.868], [2.278, 2.843, 8.307], [6.959, 9.419, 8.055], [7.063, 3.687, 9.652], [1.987, 0.403, 2.097], [3.755, 6.779, 1.412], [8.799, 1.384, 4.179], [4.456, 1.66, 3.154], [6.551, 5.222, 4.496], [0.146, 2.385, 6.344], [10.369, 9.204, 2.196], [7.148, 7.595, 2.856], [4.913, 8.499, 6.162], [1.407, 2.78, 0.39], [1.077, 8.466, 8.17], [4.382, 7.379, 3.988], [5.387, 8.371, 0.157], [8.681, 10.157, 9.865], [4.791, 3.503, 7.96], [4.839, 5.489, 10.189], [4.835, 6.236, 7.545], [9.624, 8.104, 7.099], [9.984, 7.464, 9.844], [4.851, 0.822, 8.202], [1.481, 5.571, 6.559], [2.397, 5.946, 9.197], [3.046, 2.339, 5.558], [4.604, 9.651, 2.776], [7.827, 9.924, 5.096], [9.919, 1.199, 1.404], [7.155, 7.381, 6.22], [5.999, 0.502, 0.189], [9.32, 7.155, 4.354], [9.583, 2.254, 9.538], [7.406, 2.257, 1.95], [1.461, 5.497, 1.143], [9.696, 6.656, 1.565], [9.736, 5.348, 6.95], [1.789, 8.083, 3.027], [0.652, 2.561, 3.614], [3.867, 5.16, 5.292], [10.548, 9.892, 4.72], [9.989, 4.845, 9.685], [8.972, 4.126, 4.325], [8.216, 2.401, 6.68]], "Sn": [[6.111, 5.211, 8.68], [3.713, 7.235, 10.175], [5.427, 6.538, 5.606], [8.772, 8.967, 3.546], [6.485, 3.624, 0.813], [0.594, 9.381, 6.478], [2.118, 9.771, 9.265], [5.303, 7.844, 2.137], [3.877, 2.161, 9.322], [8.526, 8.399, 8.801], [0.743, 7.454, 1.429], [3.851, 9.431, 4.737]]}}, "structure_relaxed_by_dft": {"cubic_cell_side_angstrom": 10.747, "positions_angstrom": {"Ga": [[9.852, 0.517, 9.013], [1.776, 1.775, 6.829], [0.987, 4.213, 2.483], [9.553, 2.423, 2.876], [8.829, 6.7, 6.073], [7.503, 3.783, 5.463], [0.914, 1.049, 0.779], [10.514, 3.429, 10.718], [1.077, 9.826, 3.288], [2.483, 1.796, 3.685], [8.896, 6.081, 10.69], [6.577, 9.26, 6.23], [9.351, 1.138, 5.874]], "In": [[3.172, 4.823, 7.462], [4.698, 3.822, 3.844], [5.507, 9.929, 9.428], [8.018, 0.481, 0.818], [6.661, 0.844, 3.804], [8.771, 3.682, 8.184], [3.426, 4.656, 0.984], [0.121, 4.215, 5.41], [4.24, 0.521, 1.437], [0.494, 6.382, 8.369], [8.284, 5.754, 3.012], [2.297, 6.582, 4.574], [4.956, 1.819, 6.431]], "O": [[7.667, 5.209, 1.065], [7.512, 10.18, 2.489], [2.34, 0.008, 4.491], [2.207, 8.393, 5.608], [3.219, 0.444, 10.303], [6.11, 2.655, 4.932], [5.358, 0.041, 5.351], [7.577, 6.627, 9.294], [2.794, 3.631, 2.802], [1.899, 0.014, 7.368], [4.489, 2.856, 0.289], [3.837, 8.775, 8.842], [9.87, 10.714, 7.262], [7.237, 4.741, 7.074], [9.992, 3.871, 1.729], [5.299, 4.609, 2.074], [1.993, 8.354, 0.053], [0.612, 0.08, 9.972], [0.773, 5.424, 3.872], [2.254, 2.838, 8.293], [6.963, 9.416, 8.037], [7.07, 3.674, 9.629], [1.987, 0.426, 2.111], [3.741, 6.763, 1.407], [8.748, 1.383, 4.153], [4.459, 1.657, 3.15], [6.553, 5.22, 4.482], [0.095, 2.337, 6.353], [10.339, 9.215, 2.184], [7.128, 7.595, 2.887], [4.893, 8.482, 6.151], [1.441, 2.789, 0.37], [1.099, 8.426, 8.158], [4.367, 7.354, 3.977], [5.404, 8.35, 0.161], [8.662, 10.117, 9.878], [4.79, 3.489, 7.953], [4.854, 5.472, 10.175], [4.834, 6.221, 7.533], [9.628, 8.045, 7.088], [9.986, 7.465, 9.835], [4.825, 0.805, 8.196], [1.478, 5.554, 6.545], [2.413, 5.917, 9.189], [3.04, 2.357, 5.559], [4.592, 9.634, 2.771], [7.851, 9.937, 5.119], [9.909, 1.22, 1.406], [7.146, 7.376, 6.208], [5.993, 0.512, 0.192], [9.311, 7.157, 4.346], [9.576, 2.248, 9.515], [7.39, 2.273, 1.949], [1.443, 5.504, 1.131], [9.668, 6.664, 1.567], [9.72, 5.284, 6.913], [1.778, 8.079, 3.015], [0.64, 2.585, 3.633], [3.861, 5.145, 5.291], [10.524, 9.905, 4.721], [9.98, 4.844, 9.642], [8.959, 4.096, 4.285], [8.155, 2.343, 6.672]], "Sn": [[6.117, 5.2, 8.659], [3.725, 7.219, 10.149], [5.423, 6.526, 5.596], [8.759, 8.972, 3.547], [6.463, 3.634, 0.804], [0.592, 9.341, 6.472], [2.128, 9.745, 9.241], [5.293, 7.821, 2.135], [3.851, 2.155, 9.306], [8.525, 8.383, 8.776], [0.731, 7.467, 1.402], [3.842, 9.421, 4.726]]}}, "run_times": ["r²SCAN response to a field in our DFT code, 4 runs (101 atoms): 26 to 36 s each on one H100."]}